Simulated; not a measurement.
{"formula": "RbHfTiN3", "space_group": "Cmcm", "property": "electric field gradients and quadrupole couplings", "method": {"name": "r²SCAN", "program": "dft", "known_error": "In our tests on 74 crystals, 83 quadrupole couplings of various elements lay typically 10% from the measured ones, and within 25% four times in five, though small ones can be far off."}, "notes": ["The gradients are for atoms at rest. Vzz is the tensor's principal value of largest size. A coupling is the size of eQVzz/h, for the isotope's tabulated quadrupole moment Q (Stone, IAEA, INDC(NDS)-0833, 2021). A site's number counts its element's sites in the structure's order.", "Spin–orbit coupling is left out, which can move the gradients at and beside Hf. In our tests it moved some heavy elements' by next to nothing, and Bi's in Bi₂Se₃ by over half.", "The remaining notes are on the crystal's structure and ground state.", "The gap in r²SCAN is typically 20 to 30% too narrow, by our tests."], "caution": "Some of these results are doubtful; see the notes after them.", "structure": {"cell": {"a": 5.722, "b": 10.497, "c": 5.729}, "sites": [["Rb", "4c", 0, 0.2478, 0.25], ["Hf", "4c", 0, 0.5693, 0.25], ["Ti", "4c", 0, 0.937, 0.25], ["N", "4c", 0, 0.7629, 0.25], ["N", "8e", 0.2448, 0, 0]], "relaxed_in": "r²SCAN", "starting_structure": "a calculated one, made by putting other elements into a structure from the Materials Project or the Crystallography Open Database and relaxing it with the learned potential PET-OMat"}, "values": {"sites": {"Rb": {"Vzz_1e21_V_per_m2": 12.4, "asymmetry": 0.01, "isotope": "87Rb", "quadrupole_coupling_size_MHz": 40.1, "highest_NQR_line_MHz": 20.0}, "Hf": {"Vzz_1e21_V_per_m2": 10.9, "asymmetry": 0.14, "isotope": "177Hf", "quadrupole_coupling_size_MHz": 886, "highest_NQR_line_MHz": 189}, "Ti": {"Vzz_1e21_V_per_m2": 0.32, "asymmetry": 0.8, "isotope": "49Ti", "quadrupole_coupling_size_MHz": 1.9, "highest_NQR_line_MHz": 0.379}, "N1": {"Vzz_1e21_V_per_m2": -1.31, "asymmetry": 0.0, "Vzz_axis": "along b (along its bonds to Hf and Ti)", "isotope": "14N", "quadrupole_coupling_size_MHz": 0.646, "highest_NQR_line_MHz": 0.485}, "N2": {"Vzz_1e21_V_per_m2": -0.64, "asymmetry": 0.87, "Vzz_axis": "at 76° to its shortest bond (to Ti)", "isotope": "14N", "quadrupole_coupling_size_MHz": 0.315, "highest_NQR_line_MHz": 0.304}}}, "ground_state": {"method": "r²SCAN", "program": "dft", "energy_above_hull_meV_per_atom": 15, "magnetic_order": "none"}, "notes_on_the_results": {"notes": ["By Löwdin's projections, N1's p orbital along the axis of Vzz holds 1.38 electrons, and the two across it 1.47 each on average; N2's p orbital along the axis of Vzz holds 1.48 electrons, and the two across it 1.43 each on average. These counts move charge from anions to cations, so they compare only between sites with like neighbours, and to about 0.03 electron. In our tests an imbalance of under 0.2 electron followed the gradient poorly.", "Where the asymmetry is near 1, Vzz's sign and axis say little.", "The remaining notes are on the crystal's structure and ground state.", "The crystal's relaxation began in space group C2/c with 12 atoms in the primitive cell, and ended within 0.03 Å of the higher symmetry of space group Cmcm."]}, "run_times": {"this_property": ["r²SCAN single point with electric field gradients (12 atoms, 240 k-points): 32 s on 4 vCPUs (Intel Xeon).", "r²SCAN single point (12 atoms, 240 k-points): 46 s on 4 vCPUs (Intel Xeon).", "Together these used 5.2 vCPU-minutes."]}}